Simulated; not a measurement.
{"material": "amorphous SiO₂/largely crystalline HfO₂ with an oxide layer of 75% Ge and 25% Dy", "family": "dipole layers between amorphous silica and largely crystalline hafnia", "design": {"dopant": "Dy", "codopant": "Ge", "share": 75}, "added_cations_1e14_per_cm2": {"Dy": 1.81, "Ge": 5.44}, "method": "Learned potentials made this structure. NEP89 quenched the two films, and PET-MAD relaxed them, and then, with every mass set to 25 u, melted the middle of the stack at 5000 K, held it at 3200 K for 4.5 ps, cooled it to 1400 K in 9 ps and then to 100 K, and relaxed it. r²SCAN in our DFT code at 500 eV (PAW, Γ point, dipole correction) then relaxed it for up to 12 steps, towards 0.12 eV/Å. Atoms tagged 0 stayed where the potentials put them, and those tagged 2 moved as one body. The undoped stacks' and crystalline oxides' values were calculated beforehand in our DFT code, with the same PAW files. A threshold shift is the vacuum step of a blank, which is the same stack with a layer of HfO₂, less this stack's. The learned potential is poor for open 4f shells, so it melted Y in place of Dy, and only the DFT relaxation tells the two apart. There Dy is trivalent, with its 4f electrons held in the core, so their levels are left out of the gap.", "check_against_measurements": {"summary": "This method missed its check against measured shifts twice. At first, against the stack with no layer, only three of La, Al, Y, Mg and Sc had the right sign, where four were asked. The blank was brought in after that, and Ti, Ta, Sr and three lanthanides were tried, the last with Y standing in for them in the melt. Differences between layers were then 0.32 V off (root mean square), where 0.25 was allowed and predicting no change gives 0.44. Against the blank, ten of the 11 shifts were too negative, and two of the three measured as positive weren't reproduced. The most negative shift was about twice the largest reported for it, and for the four new elements with negative measured shifts, differences were no better than predicting none. So the check supports a large change's direction, and not its size. Most measured doses are unknown, and two values are inferred from abstracts. The other elements, and the gap, thickness and energy, are unchecked.", "properties": {"threshold shift": {"bar": "missed, with differences between layers 0.32 V off, where 0.25 was allowed and predicting no change gives 0.44, and two of three measured positive shifts not reproduced", "least_change_taken_as_resolved": "0.75 V"}}}, "limits": "There is no silicon channel, gate metal or fixed charge, and the layer was put at the interface by hand. The potentials have no explicit long-range electrostatics. PET-MAD's energies favour large dipoles more than r²SCAN's do, so it probably exaggerates differences between layers. The slab's free faces can set its gap. The melt's height is fixed by an assumed volume for each oxide, which the added thickness mostly repeats.", "caution": "Some of these results are doubtful; see the notes after them.", "zero_of_the_shifts": "The blank only adds HfO₂ to HfO₂, which should shift nothing, yet its vacuum step lies 0.26 ± 0.05 V from that of the stack with no layer, for an unknown cause. So the zero of these shifts is unsure by about that much, and those from the blank were mostly more negative than the measured ones. This layer's mean shift is negative from the blank and positive from the stack with no layer, so the calculation doesn't show which way it moves a threshold.", "cells": 127, "threshold_shift_V": {"mean": -0.14, "standard_error": 0.072}, "added_thickness_angstrom": {"mean": 2.674, "standard_error": 0.024}, "slab_gap_r2SCAN_plus_HSE06_opening_eV": {"mean": 4.823, "standard_error": 0.053}, "energy_per_cation_from_crystalline_oxide_eV": {"mean": 0.206, "standard_error": 0.031}, "single_cells_shifts_V": [0.68, -1.34, -0.89, -0.97, -0.01, 1.19, 0.27, -0.21, -0.47, -1.0, 0.12, -1.0, -2.06, -1.81, 0.7, 0.33, -0.25, -1.2, -0.12, -0.34, -0.22, 0.31, -0.63, 0.32, 0.71, -0.4, -0.99, -0.47, -0.14, -0.29, -1.55, -1.41, -1.82, 0.53, 0.53, -1.56, -0.64, 0.29, 0.5, 0.26, 0.83, -0.39, -0.48, 0.16, -0.38, 0.03, 1.41, 0.69, 0.22, -1.01, -0.13, 0.18, -1.53, -0.3, -0.73, 0.92, 1.24, -0.56, -1.26, -0.0, 1.47, -1.09, 0.42, -0.11, -0.14, -0.65, -0.14, -0.28, 0.38, 0.05, 1.08, 1.24, -0.84, 0.48, -0.29, -0.33, -0.65, -0.3, -0.28, 0.09, -0.45, -0.14, -1.08, -0.05, 0.38, 0.78, -0.36, -0.3, 0.8, 0.84, -0.51, 0.7, 1.28, -0.63, 0.45, 1.09, -0.36, -0.05, -0.75, -0.33, 0.07, -0.7, 0.13, -0.77, -0.49, -1.73, -0.37, -1.21, 0.21, -1.49, -0.68, 0.11, 0.03, 1.63, 0.05, -0.26, 0.97, -1.63, -0.22, 0.23, 1.26, 0.3, -1.11, 0.15, 1.78, 1.5, -0.82], "report": "Means over 127 cells, each ± its standard error. Learned potentials melted, quenched and relaxed them, and r²SCAN relaxed their middles further.\nLeft out: 1 because an atom of the melt reached an outer face.\nThreshold shift from the blank: −0.14 ± 0.07 V. Single cells scatter by 0.81 V, with quartiles of −0.65, −0.14 and +0.33 V.\nThat is a dipole of −0.05 ± 0.03 D for each added cation, counted positive where the hafnia's side is positive.\nFrom the stack with no layer, the shift would be +0.13 ± 0.08 V. The check against measurements didn't settle which zero is better. The two zeros give opposite signs here.\nFormal ionic charges on the same atoms, with no electronic screening, would give −0.89 ± 0.28 V from the blank.\nIn 4 of the cells, HSE06 at fixed atoms moves the shift by −0.04 ± 0.02 V. That isn't included.\nMeasured with Dy alone, in other stacks: about −0.25 V from a 1 nm cap, of which an unknown share reached the interface (Van Elshocht et al., Journal of Vacuum Science and Technology B 27, 209, 2009).\nNo measured shift was compared for Ge.\nDy: effective coordination number 5.0, with Dy–O bonds of 2.25 Å. Of its oxygens, 34% also bind Si and 56% Hf. Its depths have a standard deviation of 1.8 Å.\nGe: effective coordination number 4.1, with Ge–O bonds of 1.77 Å. Of its oxygens, 29% also bind Si and 55% Hf. Its depths have a standard deviation of 1.9 Å.\nAgainst the stack with no layer, Si–O–Si bridges change by −1.3 ± 0.2 a cell, and oxygens on just one Si by +2.8 ± 0.3. Against the blank, whose HfO₂ itself opens about two bridges, they change by +0.7 ± 0.2 and −1.3 ± 0.3.\nThickness added to the stack with no layer: +2.67 ± 0.02 Å. The melt was held 2.59 Å taller, by an assumed 35.7 Å³ for each added cation with its oxygen, so this thickness mostly repeats an input.\nGap of the whole slab: 4.82 ± 0.05 eV, against 5.09 in the blank. It is r²SCAN's mean of 3.73 eV, plus the 1.09 eV that HSE06 adds in 4 of the cells.\nIn r²SCAN the highest filled state lies 95% on O, with 28% in the two unmelted outer layers. In r²SCAN the lowest empty state lies 53% on O, 26% on Hf, 17% on Ge, with 27% in the two unmelted outer layers. A state's shares are as our DFT code divides it among the atoms, and another division would give other shares.\nEnergy to take in a cation from Dy₂O₃ (space group 206, relaxed in r²SCAN in VASP) and GeO₂ (space group 136, relaxed in r²SCAN in VASP): +0.21 ± 0.03 eV. It includes what the fast quench leaves in the glass.\nThe learned potential is poor for open 4f shells, so it melted Y in place of Dy, and only the DFT relaxation tells the two apart. There Dy is trivalent, with its 4f electrons held in the core, so their levels are left out of the gap.\nr²SCAN's root mean square force on the melted atoms was 0.18 eV/Å before it relaxed them. The largest force left in a cell has a median of 0.10 eV/Å, and is at most 2.52.", "notes_on_the_results": {"known_limit": "Where our DFT code holds a lanthanide's 4f shell in the core, it uses pslibrary's PAW files with an added f projector. That projector was set by agreement with VASP, so a repeat in VASP isn't wholly independent. "}, "run_times": ["melt and quench of 2 cells with the learned potential PET-MAD, 64 runs (167 atoms): 2,056 to 4,812 s each on 4 vCPUs (AMD EPYC, Intel Xeon).", "r²SCAN relaxation in our DFT code, 127 runs (167 atoms): 103 to 2,742 s each on 16 vCPUs (AMD EPYC, Intel Xeon).", "HSE06 single point in our DFT code, 4 runs (167 atoms): 572 to 2,752 s each on 16 vCPUs (AMD EPYC, Intel Xeon)."]}